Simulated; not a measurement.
{"formula": "Bi2O2(TeO3)", "space_group": "Aem2", "property": "point defect", "of": {"defect": "Pb on Bi's site", "site": ["Bi", "4c", 0.3763, 0.25, 0.4822]}, "method": {"name": "r²SCAN+rVV10 supercell at one k-point, searched from several starting structures in PBEsol, relaxed in VASP, given its energies by single points in our DFT code, corrected for its size, and set against HSE06's band edges", "program": "VASP 6.6.1 for the supercells' structures, with our DFT code for their energies, our DFT code for the band edges and the permittivity, and pydefect 0.10.1 for the correction", "known_error": "Twenty-four acceptors' levels were 0.26 eV from measured ones on average, and mostly too deep; formation energies were 0.5 eV off for Schottky and Frenkel pairs, nearly all in halides, and a like calculation of neutral oxygen vacancies was 0.8 eV off. All those tests but the oxygen vacancies' had VASP's energies for the supercells, and not our DFT code's. The cells weren't relaxed again in our DFT code, which would usually change the energies only slightly."}, "notes": ["Charges from +1 to −1 were calculated, in a supercell of 96 atoms whose images lie 11.5 Å apart. There, at one mean-value k-point, away from Γ, VASP relaxed nine defect structures with PBEsol, and then, with r²SCAN+rVV10, the best at each charge that the defect held. A relaxation stops, often at its first step in the second functional, once it is predicted to gain under 4 meV more in the first or 8 meV in the second, and that gain is counted. One that runs out of steps may have up to 50 meV left. The size correction (after Kumagai and Oba) uses a static permittivity of 17 to 51 by axis. Of three sites it is on the one that is lowest at a charge of −1, by 0.20 and 0.20 eV in PBEsol. Its other charges were started only there, and on another site its levels may differ.", "Spin–orbit coupling is left out, and could move a level in the 6p shell of Pb by half an eV or more, though hardly one in its 6s shell.", "Only the nearest neighbours are listed, so longer bonds may be left out. In such a compound of Bi, HSE06's gap may be too wide as well as too narrow, and the levels' depths err with it. The edges' error also passes into the formation energies of charged states, and of those with a shallow or localised carrier.", "The remaining notes are on the crystal's structure and ground state.", "Without spin–orbit coupling, a wide gap in r²SCAN+rVV10 of an oxide of Bi is typically within about 10% of the measured edge of absorption."], "caution": "Some of these results are doubtful; see the notes after them.", "values": {"host_band_gap_eV": 3.14, "stable_charges": [-1], "further_charges_may_be_stable": true, "transition_levels": [], "formation_energy_with_fermi_level_at_valence_band_top_eV": {"-1": 2.18}, "formation_energy_with_fermi_level_in_mid_gap_eV": 0.61, "growth_for_these_energies": {"favours_the_defect": "most", "chemical_potentials_from_elements_at_0_K_eV": {"Pb": -0.94, "Bi": -0.95}, "in_equilibrium_with": ["solid Bi₆Te₂O₁₅", "solid Pb₅TeO₈ from the Materials Project", "solid PbTeO₃ from the Materials Project"]}}, "structure": {"cell": {"a": 11.542, "b": 16.442, "c": 5.497}, "sites": [["Bi", "4c", 0.1208, 0.25, 0], ["Bi", "4c", 0.3763, 0.25, 0.4822], ["Bi", "8d", 0.1088, 0.085, 0.4682], ["Te", "8d", 0.3685, 0.0797, 0.9602], ["O", "4a", 0, 0, 0.2671], ["O", "4c", 0.2095, 0.25, 0.3492], ["O", "8d", 0.0186, 0.1606, 0.1884], ["O", "8d", 0.2349, 0.0454, 0.1216], ["O", "8d", 0.2965, 0.1593, 0.7682], ["O", "8d", 0.4336, 0.1449, 0.2061]], "relaxed_in": "r²SCAN+rVV10", "starting_structure": "a measured one from the Crystallography Open Database"}, "ground_state": {"method": "r²SCAN+rVV10", "program": "our DFT code", "energy_above_hull_meV_per_atom": 0, "magnetic_order": "none"}, "notes_on_the_results": {"notes": ["Aligned by the mean electrostatic potential, HSE06's valence-band top lies 0.45 eV below r²SCAN+rVV10's, and its conduction-band bottom 0.23 eV above r²SCAN+rVV10's, whose gap is 2.47 eV with the supercell's settings. These values leave out spin–orbit coupling, which narrows the ground state's gap by 0.07 eV. Unless it is said below, a deep level stays put while those edges move, so its depth changes by that edge's shift.", "The formation energies and levels are from single points in our DFT code with r²SCAN+rVV10, at the same k-point, on the structures that VASP relaxed: the perfect cell's and the defect's at charges of +1, 0 and −1, and also as the trapped hole distorts it. The elements' energies are our DFT code's too, as the chemical potentials are. The structures, the spins, the orbitals that decide which states count and the relaxation that follows a capture are VASP's. So are r²SCAN's own gap and band edges above.", "At a charge of −1, it has 5 O at 2.20 to 2.54 Å, where Bi had 5 O at 2.06 to 2.39 Å. At a charge of +1, it has 6 O at 2.09 to 2.41 Å, where Bi had 5 O at 2.06 to 2.39 Å.", "The following capture's numbers are only for information, and aren't settled, since the energy of one of its two charges isn't. At a charge of 0 the defect can capture an electron from the conduction-band bottom, which frees 2.41 eV. The atoms then move, and give 0.75 eV to phonons, so the emission peaks at 1.66 eV. Of that relaxation, 0.26 eV is the correction for the cell's size, mostly for the ions' polarisation beyond it. The motion and its forces are only those within the cell. By the forces that set off that motion, the phonons' mean energy is 52 meV, and so the Huang–Rhys factor is 14. That makes the band 0.47 eV wide at half its height in the cold, and 0.53 eV at 300 K. The two states' parabolas cross 0.92 eV up, which is the classical barrier to capture without light. Any error in HSE06's gap passes into these energies. This capture is at the level (0/−1), 0.73 eV above the valence-band top and 2.41 eV below the conduction-band bottom. That isn't among the levels above, since the state at a charge of 0 misses being stable by 0.08 eV where it comes nearest. In that state, with one unpaired electron and 43% of the atoms' spin on one Pb and one O, it has 5 O at 2.14 to 2.43 Å, where Bi had 5 O at 2.06 to 2.39 Å.", "At a charge of +1, but for the move of the valence-band top to HSE06's, holes are bound hardly more deeply than in the perfect crystal, if at all, and may lie on the host. So that charge isn't counted. Whether a charge more positive than −1 is stable isn't known, since that turns on an energy that this method can't give.", "These numbers aren't settled, and are only for information. With the Fermi level at the valence-band top, the formation energy came out at 0.55 eV at a charge of +1 and 1.45 eV at 0. Counted from the valence-band top, the runs put the level (+1/−1) at 0.81 eV.", "O₂ is taken as no richer than at 1000 K and 1 bar, and all else is at 0 K. With the Fermi level less than 0.96 eV below the conduction-band bottom its energy is below zero, so it would form until it had pushed the Fermi level back."]}, "run_times": {"this_property": ["Our DFT code, r²SCAN single point (32 atoms, 24 k-points): 40 s on 4 vCPUs (Intel Xeon 6975P-C).", "Our DFT code, r²SCAN single point (32 atoms, 96 k-points): 19 s on 16 vCPUs (AMD EPYC).", "Our DFT code, r²SCAN single point with band energies, 3 runs (32 atoms): from 35 s (48 k-points, bands at 4 k-points) to 1.9 min (24 k-points, bands at 28 k-points) on 4 vCPUs, summing to 3.4 min.", "Our DFT code, HSE06 single point with band energies (32 atoms, 24 k-points, bands at 1 k-point): 2.4 min on 32 vCPUs (AMD EPYC).", "Our DFT code, r²SCAN DFPT Γ-point phonons, permittivity and Born charges with their ground state (32 atoms, 45 k-points, further k-points of its own for the field's response): 11 s on one H100 GPU.", "Our DFT code, r²SCAN DFPT Γ-point phonons with their ground state (32 atoms, 120 k-points): 6.2 min on 16 vCPUs (AMD EPYC).", "pydefect, finite-size charge corrections, 18 runs: 2 to 5 s each on 4 vCPUs, summing to 60 s.", "Our DFT code, r²SCAN+rVV10 single point, 5 runs (96 atoms, 1 k-point): from 57 s (charged cell) to 4.9 min (spin-polarised) on 4 vCPUs (Intel Xeon), summing to 13 min.", "Our DFT code, r²SCAN+rVV10 single point with band energies, 2 runs (32 atoms, 48 k-points): 88 s (bands at 4 k-points) and 1.9 min (bands at 13 k-points) on 4 vCPUs (Intel Xeon).", "Its runs, timed or not, include those on the perfect crystal, and any on an element, but not those behind its hull of competing phases."]}}